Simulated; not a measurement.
{"formula": "Cs2AgBiBr6", "space_group": "Fm-3m", "property": "the optical frequencies, with the atoms that move in each", "method": {"name": "lattice dynamics at Γ, starting from the crystal as relaxed in RPBE", "program": "our DFT code", "run_in": "RPBE", "as_run": ["Our DFT code calculated the vibrations at Γ by perturbation theory in RPBE, for the relaxed crystal."], "in_general": "The harmonic frequencies at the zone centre of the primitive cell are calculated in the ground state's own method and magnetic order, for a metal or an insulator. They leave out the longitudinal shift, anharmonicity and the rest of the zone, so they can't show that a crystal is stable. Against 15 or more crystals' measurements, r²SCAN's and HSE06's highest frequency was typically 2 or 3% off, more if soft. Our DFT code gives the force constants, or VASP the forces on displaced atoms, from which our own scripts take them. The scripts impose the crystal's symmetry and the acoustic sum rule, and find the modes."}, "notes": ["Our DFT code calculated the vibrations at Γ by perturbation theory in RPBE, for the relaxed crystal."], "caution": "Some of these results are doubtful; see the notes after them.", "values": {"lowest_optical_vibration_at_Γ_in_cm⁻¹": -11, "highest_vibration_at_Γ_without_the_longitudinal_shift_in_cm⁻¹": 146}, "structure": {"cell": {"a": 11.805}, "sites": [["Cs", "8c", 0.25, 0.25, 0.25], ["Ag", "4a", 0, 0, 0], ["Bi", "4b", 0.5, 0.5, 0.5], ["Br", "24e", 0.2525, 0, 0]], "relaxed_in": "RPBE", "starting_structure": "a calculated one from the Materials Project"}, "notes_on_the_results": {"notes": ["Optical vibrations at Γ in cm⁻¹, each with the element that has the largest share of its kinetic energy: 11i (×3, 100% Br), 26 (×3, 73% Cs), 28 (×3, 100% Cs), 29 (×3, 67% Ag), 38 (×3, 100% Br), 63 (×3, 100% Br), 67 (×3, 72% Br), 101 (×2, 100% Br), 110 (×3, 49% Bi), 146 (100% Br). In a polar crystal these are the transverse frequencies.", "The lowest frequency is too near zero to tell whether the crystal would distort, since for such a vibration a real one under 20 cm⁻¹ can't be told from an imaginary one.", "With an imaginary vibration, no element's frequency in step with its copies is given, nor the root mean square of all."], "on_the_method": {"caveats": ["The lowest frequency is too near zero to tell whether the crystal would distort, since for such a vibration a real one under 20 cm⁻¹ can't be told from an imaginary one."]}}, "run_times": {"this_calculation": ["Our DFT code, RPBE DFPT Γ-point phonons with their ground state (10 atoms, 4×4×4 k-mesh): 69 s on 16 vCPUs (Intel Xeon)."]}}